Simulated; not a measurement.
{"subject": "Diffusion of one Ni adatom at a close-packed step of V(110)", "series": ["Adatoms at a close-packed step of V(110), in which the adatom changes", "Ni adatoms at a close-packed step of metals' bcc (110) faces, in which the substrate's metal changes"], "substrate": "The cell has V₈₀ and one adatom, in 10.25 × 11.07 Å at 90°, and is 24.1 Å high. It was cut from the bcc crystal (a = 2.959 Å in PBEsol), with close-packed rows along x, and its lowest 40 atoms are held. The slab is the vicinal (5 4 1) face, whose straight steps have no kinks and lie only four or five rows apart. In PBEsol the slab's moments of over 0.3 μB are all parallel. The clean slab was relaxed in each semilocal method, also from one random shake, which found nothing lower by over 0.02 eV. No other reconstruction was tried, whatever the real face does.", "method": {"PBEsol": "Plane-wave PAW in the DFT code, with a cutoff of 420 eV (the middle of a smooth one), 3 × 3 k-points centred on Γ, Gaussian smearing of 0.15 eV extrapolated to zero, and a dipole correction. Spin is collinear, with a free moment. Each site and saddle is converged to 0.03 eV/Å on DFT's own forces, and each saddle's DFT curvature along its path is negative or nearly zero, unless a doubt says otherwise. Forces had an SCF tolerance of 1e-6 eV an atom, which is looser than the default. Each energy had the default, and the program's search for lower electronic states. In a magnetic slab that search keeps the order of the slab's moments.", "r²SCAN+rVV10": "Converged in the same way at its own lattice constant (+0.6%), with a cutoff of 510 eV. PBEsol's points didn't give its barriers, so it had a search of its own, from those paths.", "RPBE": "Converged in the same way at its own lattice constant (+2.1%), with a cutoff of 420 eV. Its points began at PBEsol's, and it had no search of its own for other sites or paths.", "search": "The learned potential PET-OMat-S v1.0.0 and then PET-MAD-S v1.6.0, corrected to this case's 47 PBEsol points, proposed the structures. From 22 unlike places it found 4 sites and traced 5 paths between sites, and 2 exchanges with one surface atom, of which DFT followed the lowest if it came within about 0.6 eV of the hops. Every energy here is DFT's, but which sites a saddle joins, and the stability of each point in other directions, rest on that corrected potential.", "left_out": "The energies have no zero-point or thermal part, and no spin–orbit coupling. The cell is neutral, and the surface has no defects but those named."}, "known_errors": ["Against 5 measured barriers along steps, r²SCAN+rVV10's median error is 35% (0.27 eV), and against 10 measured Ehrlich–Schwoebel barriers it is 0.15 eV (120% of their mean size), with 0.68 eV the worst. PBEsol's are 39% and 136%, and RPBE's 30% and 98%. Always guessing the median measured value would err by 18% and 0.05 eV (44%), so both miss our marks. It was noticed afterwards that one measured descent probably counts from a trap at the step's brink. Counted so, r²SCAN+rVV10's median error falls to 0.10 eV (85%), which still misses. Real steps have kinks, at which descent can be easier. On flat faces, mostly of metals, r²SCAN+rVV10's barriers have a median error of 26% against 87 measurements, which misses our mark of 20%.", "Against 26 measured adsorption energies of metal atoms, nearly all on metals, r²SCAN+rVV10's median error is 26% (0.53 eV; always guessing the measured median gives 15%), and it binds too strongly in 21. That misses our mark of 10%.", "A harder search from other starts, begun on another potential, was made for 7 random cases of this sort (1 slower one had not ended, and may do worse). It changed none of 27 barriers by over 0.03 eV, and 1 more had a value in only one of the searches. Rearranged structures are only met by chance, and it met one over 0.1 eV below the usual search's lowest in none of those cases.", "In 4 random cases at steps, one more layer with a finer k-mesh and more vacuum changed barriers by a mean of 0.02 eV (4% of their mean size) and at most 0.05 eV, and adsorption energies by a mean of 0.01 eV (1% or less of their mean size) and at most 0.01 eV. It changed one case's Ehrlich–Schwoebel barriers by more, from +0.09 to -0.06 eV by a hop, and from -0.07 to -0.16 by exchange. Wider terraces weren't tried. "], "meanings": "An adsorption energy is from the clean slab and the free atom, and is negative where the atom binds. The terrace's hop runs along the step, between the first and second rows behind the edge's own. A barrier for descending counts from the lowest site at the brink, or from the terrace's if the brink has none. An Ehrlich–Schwoebel barrier is the descent's saddle less that of the terrace's hop. In an exchange the adatom takes the place of an atom of the edge, and pushes it out to the step's foot. Exchange on the terrace and along the foot isn't covered, though on some (100) faces it is the terrace's easier move.", "doubts": ["Some of these results are doubtful; see the notes after them."], "energies_eV": {"barrier for hopping on the terrace": {"PBEsol": 0.323, "r²SCAN+rVV10": 0.338, "RPBE": 0.316}, "barrier for hopping along the step's foot": {"PBEsol": 0.358, "r²SCAN+rVV10": 0.36, "RPBE": 0.326}, "barrier for descending by a hop": {"PBEsol": 1.195, "r²SCAN+rVV10": 1.358, "RPBE": 1.109}, "Ehrlich–Schwoebel barrier, by a hop": {"PBEsol": 1.001, "r²SCAN+rVV10": 1.244, "RPBE": 0.94}, "barrier for descending by exchange": {"PBEsol": 0.324, "r²SCAN+rVV10": 0.305, "RPBE": 0.406}, "Ehrlich–Schwoebel barrier, by exchange": {"PBEsol": 0.131, "r²SCAN+rVV10": 0.191, "RPBE": 0.237}, "energy at the step's foot, from the terrace": {"PBEsol": -0.552, "r²SCAN+rVV10": -0.398, "RPBE": -0.373}, "adsorption energy at the step's foot": {"PBEsol": -5.925, "r²SCAN+rVV10": -5.063, "RPBE": -4.711}, "adsorption energy in the rearranged structure": {"PBEsol": -6.025}}, "agreement_between_methods": ["The barrier for hopping along the step's foot spans 0.034 eV among these 3 methods, or 10% of their mean size.", "The adsorption energy at the step's foot spans 1.214 eV among these 3 methods, or 23% of their mean size.", "Of descent by a hop and descent by exchange, descent by exchange is lower in PBEsol, r²SCAN+rVV10 and RPBE.", "They agree on the sign of each energy that more than one of them gives."], "rates_per_second": {"about": "At 25, 100, 250 and 400 °C, for crossing one copy of that saddle from the site that its barrier counts from, by transition-state theory with no tunnelling or recrossing. Every method takes PBEsol's prefactors, which treat the adatom alone, on a held slab, as a quantum harmonic oscillator. The prefactors haven't been checked against measurements, and an error of 0.1 eV in a barrier changes a rate 49-fold at 25 °C and 5.6-fold at 400 °C.", "hopping on the terrace": {"prefactor": "2.1e12, 2.1e12, 2.1e12, 2.1e12 (from vibrations of 2.1, 3.9 and 6.8 THz at the site, and 3.8 and 6.9 THz across the saddle)", "PBEsol": "7.3e6, 9.2e7, 1.6e9, 8.0e9", "r²SCAN+rVV10": "4.1e6, 5.8e7, 1.2e9, 6.2e9", "RPBE": "9.6e6, 1.1e8, 1.9e9, 9.1e9", "fastest_over_slowest": "2.4, 2, 1.6, 1.5"}, "hopping along the step's foot": {"prefactor": "2.7e12, 2.7e12, 2.7e12, 2.6e12 (from vibrations of 2.7, 3.8 and 6.1 THz at the site, and 3.8 and 6.2 THz across the saddle)", "PBEsol": "2.4e6, 3.9e7, 9.4e8, 5.5e9", "r²SCAN+rVV10": "2.2e6, 3.6e7, 9.0e8, 5.3e9", "RPBE": "8.2e6, 1.1e8, 1.9e9, 9.6e9", "fastest_over_slowest": "3.8, 2.9, 2.1, 1.8"}, "descending by a hop": {"prefactor": "2.4e12, 2.4e12, 2.3e12, 2.3e12 (from vibrations of 2.3, 3.7 and 6.7 THz at the site, and 3.6 and 6.6 THz across the saddle)", "PBEsol": "1.5e-8, 1.7e-4, 7.2e0, 2.6e3", "r²SCAN+rVV10": "2.6e-11, 1.1e-6, 1.9e-1, 1.6e2", "RPBE": "4.2e-7, 2.5e-3, 4.9e1, 1.2e4", "fastest_over_slowest": "1.6e4, 2.3e3, 2.5e2, 73"}, "descending by exchange": {"prefactor": "2.1e12, 2.1e12, 2.1e12, 2.1e12 (assumed to be that for hopping on the terrace, so these rates may be tenfold off or more)", "PBEsol": "7.1e6, 8.9e7, 1.6e9, 7.9e9", "r²SCAN+rVV10": "1.5e7, 1.6e8, 2.4e9, 1.1e10", "RPBE": "2.9e5, 6.9e6, 2.6e8, 1.9e9", "fastest_over_slowest": "51, 23, 9.4, 5.7"}}, "sites_and_saddles_in_PBEsol": {"terrace site": {"nearest_neighbours_A": "1 V at 2.28, 1 V at 2.29, 1 V at 2.58, 1 V at 2.64", "distance_beyond_the_edge's_row_A": -3.56, "height_over_the_edge's_row_A": 1.82, "most_displaced_atom_of_the_slab": "V, by 0.08 Å", "adatom's_Bader_charge_e": -0.61, "adatom's_Hirshfeld_moment_muB_along_the_top_layer's": -0.01, "change_in_the_work_function_eV": -0.14, "atoms_around_the_adatom_A": "Ni 0.00 0.00 0.00; V 0.93 0.90 -1.88; V -0.85 -1.56 -1.44; V -1.62 0.86 -1.82; V 1.67 -1.48 -1.40; V 0.04 -0.66 -3.62; V 0.10 3.23 -2.23; V -3.39 -1.52 -1.44; V 3.47 0.87 -1.87; V 0.06 -3.89 -1.12"}, "saddle on the terrace": {"energy_over_the_terrace_site_eV": 0.323, "nearest_neighbours_A": "2 V at 2.23", "distance_beyond_the_edge's_row_A": -3.54, "height_over_the_edge's_row_A": 1.83, "most_displaced_atom_of_the_slab": "V, by 0.24 Å", "adatom's_Bader_charge_e": -0.59, "adatom's_Hirshfeld_moment_muB_along_the_top_layer's": 0.0, "change_in_the_work_function_eV": -0.13, "adatom's_rough_share_of_the_motion_along_the_path": 0.94, "atoms_around_the_adatom_A": "Ni 0.00 0.00 0.00; V -0.45 0.98 -1.96; V 0.47 -1.59 -1.49; V -2.03 -1.43 -1.37; V 2.07 0.86 -1.79; V -2.95 0.92 -1.88; V 2.96 -1.52 -1.44; V -1.26 -0.64 -3.63; V 1.29 -0.63 -3.62; V -1.22 -3.73 -1.14; V 1.34 3.24 -2.25"}, "site at the brink": {"energy_over_the_terrace_site_eV": 0.129, "nearest_neighbours_A": "1 V at 2.29, 1 V at 2.30, 1 V at 2.51, 1 V at 2.65", "distance_beyond_the_edge's_row_A": -1.12, "height_over_the_edge's_row_A": 1.75, "most_displaced_atom_of_the_slab": "V, by 0.16 Å", "adatom's_Bader_charge_e": -0.63, "adatom's_Hirshfeld_moment_muB_along_the_top_layer's": 0.0, "change_in_the_work_function_eV": -0.08, "atoms_around_the_adatom_A": "Ni 0.00 0.00 0.00; V -0.67 -1.58 -1.52; V 1.02 0.93 -1.85; V -1.54 0.86 -1.79; V 1.83 -1.30 -1.41; V 0.17 -0.67 -3.60; V -3.22 -1.31 -1.47; V 0.18 3.26 -2.26; V 3.56 0.85 -1.81"}, "saddle of the descent by a hop": {"energy_over_the_terrace_site_eV": 1.324, "nearest_neighbours_A": "1 V at 2.22, 1 V at 2.24", "distance_beyond_the_edge's_row_A": 0.8, "height_over_the_edge's_row_A": 1.5, "most_displaced_atom_of_the_slab": "V, by 0.10 Å", "adatom's_Bader_charge_e": -0.46, "adatom's_Hirshfeld_moment_muB_along_the_top_layer's": 0.01, "change_in_the_work_function_eV": -0.04, "adatom's_rough_share_of_the_motion_along_the_path": 0.88, "atoms_around_the_adatom_A": "Ni 0.00 0.00 0.00; V 1.34 0.56 -1.67; V -1.37 0.53 -1.69; V 0.44 -1.13 -3.15; V 0.42 2.81 -1.89; V -0.40 1.28 -3.70; V -2.16 -1.14 -3.24; V -2.20 2.86 -1.94"}, "saddle of the descent by exchange": {"energy_over_the_terrace_site_eV": 0.454, "nearest_neighbours_A": "1 V at 2.21, 1 V at 2.29, 1 V at 2.44, 1 V at 2.58", "distance_beyond_the_edge's_row_A": -0.75, "height_over_the_edge's_row_A": 0.71, "most_displaced_atom_of_the_slab": "V, by 1.27 Å, with its neighbours 1 V at 2.02 Å", "adatom's_Bader_charge_e": -0.88, "adatom's_Hirshfeld_moment_muB_along_the_top_layer's": 0.0, "change_in_the_work_function_eV": 0.08, "adatom's_rough_share_of_the_motion_along_the_path": 0.56, "atoms_around_the_adatom_A": "Ni 0.00 0.00 0.00; V -0.09 -2.15 -0.52; V -1.12 1.77 -0.92; V 1.68 1.54 -0.88; V 0.75 -0.12 -2.47; V 2.46 -0.87 -0.51; V -2.60 -0.70 -0.55; V -1.81 -0.04 -2.57; V -0.99 -2.57 -2.29; V 1.70 -2.51 -2.15; V -0.08 2.34 -3.03; V -3.60 1.55 -0.86; V 0.81 3.83 -1.29"}, "site at the step's foot": {"energy_over_the_terrace_site_eV": -0.552, "nearest_neighbours_A": "1 V at 2.26, 1 V at 2.45, 1 V at 2.49, 1 V at 2.60", "distance_beyond_the_edge's_row_A": 2.27, "height_over_the_edge's_row_A": -0.13, "most_displaced_atom_of_the_slab": "V, by 0.13 Å", "adatom's_Bader_charge_e": -0.76, "adatom's_Hirshfeld_moment_muB_along_the_top_layer's": 0.0, "change_in_the_work_function_eV": 0.04, "atoms_around_the_adatom_A": "Ni 0.00 0.00 0.00; V 0.87 0.67 -1.98; V -0.83 -1.79 -1.46; V -0.84 2.33 -0.22; V -1.72 0.64 -1.84; V 1.64 2.15 -0.30; V 1.73 -1.70 -1.40; V 0.01 -0.90 -3.69; V -0.03 3.04 -2.38; V 3.41 0.65 -1.87; V -3.36 -1.74 -1.43; V -3.41 2.19 -0.33"}, "saddle along the step's foot": {"energy_over_the_terrace_site_eV": -0.193, "nearest_neighbours_A": "1 V at 2.22, 1 V at 2.41, 1 V at 2.43", "distance_beyond_the_edge's_row_A": 2.28, "height_over_the_edge's_row_A": -0.1, "most_displaced_atom_of_the_slab": "V, by 0.15 Å", "adatom's_Bader_charge_e": -0.72, "adatom's_Hirshfeld_moment_muB_along_the_top_layer's": 0.0, "change_in_the_work_function_eV": 0.04, "adatom's_rough_share_of_the_motion_along_the_path": 0.93, "atoms_around_the_adatom_A": "Ni 0.00 0.00 0.00; V -0.42 0.70 -2.06; V 0.58 -1.79 -1.51; V 0.41 2.38 -0.26; V 2.14 0.66 -1.83; V -1.93 -1.70 -1.40; V -2.03 2.18 -0.32; V -2.94 0.65 -1.93; V 2.95 2.27 -0.28; V 3.09 -1.75 -1.43; V -1.21 -0.93 -3.72; V 1.37 -0.88 -3.70; V 1.29 3.05 -2.40; V -1.26 3.06 -2.42"}, "rearranged structure": {"energy_over_the_terrace_site_eV": -0.651, "nearest_neighbours_A": "1 V at 2.30, 1 V at 2.45, 2 V at 2.52, 1 V at 2.55, 1 V at 2.57", "distance_beyond_the_edge's_row_A": -0.08, "height_over_the_edge's_row_A": -0.05, "most_displaced_atom_of_the_slab": "V, by 2.48 Å, with its neighbours 1 V at 2.21, 1 V at 2.39, 1 Ni at 2.52, 1 V at 2.61 Å", "adatom's_Bader_charge_e": -1.03, "adatom's_Hirshfeld_moment_muB_along_the_top_layer's": 0.02, "change_in_the_work_function_eV": -0.11, "atoms_around_the_adatom_A": "Ni 0.00 0.00 0.00; V 0.81 0.78 -2.01; V -0.96 -1.69 -1.49; V 0.79 -2.37 0.33; V 2.52 -0.12 0.08; V -0.97 2.34 -0.27; V -2.57 -0.03 0.03; V -1.81 0.75 -1.99; V 1.66 -1.67 -1.58; V 1.61 2.32 -0.27; V -0.08 -0.84 -3.80; V -0.07 3.14 -2.41; V 3.35 0.73 -1.98; V -3.52 -1.67 -1.52"}}, "clean_surface": {"work_function_eV": {"PBEsol": 4.48, "r²SCAN+rVV10": 4.45, "RPBE": 4.24}, "largest_Hirshfeld_moment_of_an_atom_muB": {"PBEsol": 0.64, "r²SCAN+rVV10": 2.31, "RPBE": 1.67}}, "free_atom": {"moment_muB": {"PBEsol": 2.0, "r²SCAN+rVV10": 2.0, "RPBE": 2.0}}, "notes_on_the_results": {"doubts": ["The search met a structure in which the atom has gone beneath the surface, or displaced or reacted with its atoms, and which is 0.10 eV lower in PBEsol and 0.33 eV lower in r²SCAN+rVV10. So any barriers are those of a metastable adatom, and the barrier to that structure, which wasn't calculated, may be lower.", "For the rearranged structure, the program warned in r²SCAN+rVV10 that a lower magnetic order may exist.", "For the clean slab, the program warned in RPBE of saddle point."]}, "run_times": ["r²SCAN+rVV10 relaxation of a bulk metal in the DFT code (1 atoms): 10 s on 8 vCPUs (AMD EPYC).", "r²SCAN+rVV10 relaxation of a clean slab (80 atoms): 12,886 s on 16 vCPUs (AMD EPYC).", "PBEsol relaxation of a bulk metal in the DFT code (1 atoms): 11 s on 8 vCPUs (AMD EPYC).", "PBEsol relaxation of a clean slab, 2 runs (80 atoms): 578 to 2,533 s each on 16 vCPUs (Intel Xeon).", "search for sites and paths on the learned potential PET-OMat-S v1.0.0 (81 atoms): 239 s on 8 vCPUs (AMD EPYC).", "PBEsol single points that steer the search in the DFT code, 7 runs (81 atoms): 32 to 45 s each on one H100.", "search for sites and paths on the learned potential PET-MAD-S v1.6.0, corrected to the DFT points so far, 7 runs (81 atoms): 213 to 1,444 s each on 8 vCPUs (AMD EPYC, Intel Xeon).", "PBEsol points that settle a minimum, and its search for lower states, in the DFT code, 4 runs (81 atoms): 56 to 89 s each on one H100.", "PBEsol points that settle a saddle, and its search for lower states, in the DFT code, 5 runs (81 atoms): 62 to 86 s each on one H100.", "PBEsol single point of a clean slab, with the search for lower states, in the DFT code (80 atoms): 1,131 s on 16 vCPUs (Intel Xeon 6975P-C).", "PBEsol states of a free atom in the DFT code (1 atoms): 58 s on 8 vCPUs (AMD EPYC).", "PBEsol single points for the adatom's vibrations in the DFT code, 6 runs (81 atoms): 33 to 58 s each on one H100.", "r²SCAN+rVV10 single point of a clean slab, with the search for lower states, in the DFT code (80 atoms): 39 s on one H100.", "r²SCAN+rVV10 states of a free atom in the DFT code (1 atoms): 150 s on 8 vCPUs (AMD EPYC).", "r²SCAN+rVV10 points that settle a minimum, and its search for lower states, in the DFT code, 7 runs (81 atoms): 80 to 167 s each on one H100.", "r²SCAN+rVV10 points that settle a saddle, and its search for lower states, in the DFT code, 7 runs (81 atoms): 102 to 242 s each on one H100.", "r²SCAN+rVV10 single points that steer the search in the DFT code, 5 runs (81 atoms): 53 to 81 s each on one H100.", "search for sites and paths on the learned potential PET-MAD-S v1.6.0, corrected to the DFT points so far (81 atoms): 667 s on 16 vCPUs (AMD EPYC).", "RPBE relaxation of a bulk metal in the DFT code (1 atoms): 10 s on 8 vCPUs (AMD EPYC).", "RPBE relaxation of a clean slab, 2 runs (80 atoms): 607 to 1,824 s each on 16 vCPUs (AMD EPYC 9755, Intel Xeon 6975P-C).", "RPBE single point of a clean slab, with the search for lower states, in the DFT code (80 atoms): 1,165 s on 16 vCPUs (Intel Xeon 6975P-C).", "RPBE states of a free atom in the DFT code (1 atoms): 18 s on 8 vCPUs (AMD EPYC).", "RPBE points that settle a minimum, and its search for lower states, in the DFT code, 3 runs (81 atoms): 108 to 163 s each on one H100.", "RPBE points that settle a saddle, and its search for lower states, in the DFT code, 5 runs (81 atoms): 108 to 295 s each on one H100."]}